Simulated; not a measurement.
{"formula": "RhSbAs", "space_group": "P2_1/c", "property": "point defect", "of": {"defect": "Te on As's site"}, "method": {"name": "HSE06 supercell at one k-point, with the atoms held where r²SCAN left them after a search in PBEsol, and corrected for its size", "program": "VASP 6.6.1, with our DFT code for the band gap and the permittivities, and pydefect 0.10.1 for the correction"}, "notes": ["Only the nearest neighbours are listed, so longer bonds may be left out."], "caution": "Some of these results are doubtful; see the notes after them.", "values": {"host_band_gap_eV": 0.59, "stable_charges": null, "transition_levels": null}, "structure": {"cell": {"a": 6.384, "b": 6.352, "c": 6.433, "beta": 114.83}, "sites": [["Rh", "4e", 0.2152, 0.008, 0.2062], ["Sb", "4e", 0.3445, 0.6285, 0.134], ["As", "4e", 0.1524, 0.1368, 0.8252]], "relaxed_in": "r²SCAN", "starting_structure": "a calculated one from the Materials Project"}, "ground_state": {"method": "r²SCAN", "program": "our DFT code", "energy_above_hull_meV_per_atom": 0, "magnetic_order": "none"}, "notes_on_the_results": {"notes": ["Charges from +1 to −1 were calculated, in a supercell of 72 atoms whose images lie 11.7 Å apart. There, at one mean-value k-point, away from Γ, VASP relaxed ten defect structures with PBEsol, and then, with r²SCAN, the best at each charge that the defect held. A relaxation stops, often at its first step in the second functional, once it is predicted to gain under 4 meV more in the first or 8 meV in the second, and that gain is counted. One that runs out of steps may have up to 50 meV left. The size correction (after Kumagai and Oba) uses a static permittivity of 29 to 31 by axis, from our DFT code's perturbation theory with r²SCAN. That functional gives this crystal a direct gap of only 0.50 eV, so the permittivity is a rough one, from a coarse k-mesh that avoids the points of high symmetry.", "VASP then ran HSE06 on three of the defect's structures and on the perfect cell, with the atoms held. Those are the states that were stable in r²SCAN or might become so, and the hybrid hasn't tested any other charge. The valence-band top is the perfect cell's highest level, moved by r²SCAN's step from its k-point to the true top, and the gap of 0.6 eV is HSE06's by our DFT code. These values leave out spin–orbit coupling, which narrows the ground state's gap by 0.03 eV.", "A charge of −1 isn't counted, since its last carriers may belong to the host, and stay near the defect only in so small a cell. But it may be a real state of the defect.", "As the Fermi level rises through the gap, the defect's charge seems to go from +1 to −1. (+1/−1) isn't settled, and came out 0.54 eV above the valence-band top and 0.05 eV below the conduction-band bottom. It takes more than one electron at once, but there the charge 0 lies 0.01 eV higher, so near that a negative U isn't shown.", "Counting from the valence-band top, the study from r²SCAN's energies, in the same gap, has (+1/0) shallow, under 0.01 eV from the conduction-band bottom by a hydrogen-like model.", "At a charge of +1, it has 3 Rh at 2.55 Å and 1 Sb at 2.80 Å, where As had 3 Rh at 2.46 Å and 1 Sb at 2.67 Å. At a charge of −1, it has 3 Rh at 2.59 Å and 1 Sb at 2.81 Å, where As had 3 Rh at 2.46 Å and 1 Sb at 2.67 Å.", "At a charge of −1 the extra electrons spread widely from each of the search's usual starting structures that settled in PBEsol, whose conduction band lies too low. So four distorted starting structures were relaxed again at a k-point where that band lies 0.27 eV higher. None gave a settled structure with those electrons localised in the gap. A DX centre isn't ruled out.", "The remaining notes are on the crystal's structure and ground state.", "In r²SCAN, a gap as narrow as this crystal's is often half the real one, or less."], "on_the_method": {"known_error": "Twenty donors' levels were 0.13 eV from measured ones on average, but the eight deeper than 0.1 eV were 0.3 off and the worst 1.2."}}, "run_times": {"this_property": ["Our DFT code, r²SCAN single point (12 atoms, 40 k-points): 6 s on 4 vCPUs (AMD EPYC 9R45).", "Our DFT code, HSE06 single point with band energies (12 atoms, 72 k-points, bands at 8 k-points): 3.7 min on 16 vCPUs (AMD EPYC).", "Our DFT code, r²SCAN single point with band energies (12 atoms, 90 k-points, bands at 4 k-points): 15 s on 4 vCPUs (AMD EPYC).", "Our DFT code, r²SCAN DFPT permittivity and Born charges with their ground state (12 atoms, 36 k-points): 2.7 min on 16 vCPUs (AMD EPYC).", "Our DFT code, r²SCAN DFPT Γ-point phonons with their ground state (12 atoms, 36 k-points): 12 min on 16 vCPUs (AMD EPYC).", "pydefect, finite-size charge corrections, 12 runs: 2 to 3 s each on 4 vCPUs, summing to 26 s.", "Its runs, timed or not, include those on the perfect crystal, and the semilocal search for the defect's structures."]}}